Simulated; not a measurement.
{"formula": "InGa", "space_group": "P2_1/m", "property": "optical response and colour of a metal", "method": {"name": "r²SCAN", "program": "dft", "known_error": "In our tests on 21 metals, its reflectance near 633 nm missed the measured one by 4 percentage points in the median, but by 19 to 28 in copper, TiN and AuAl₂, and in an earlier test by 38 in VN."}, "notes": ["The spectrum is that of independent particles, without local fields or spin–orbit coupling. The free electrons' damping isn't calculated, but taken as 0.1 eV. The transitions between bands are smeared by 0.1 eV, and their lifetimes, which would smooth peaks and dips, are left out.", "A reflectance is a flat surface's at normal incidence, and the colour is that of its mirror reflection in daylight. They and ε are means over polarisations. The film is free-standing and has that mean ε, and the sunlight is AM1.5G. The sphere is far smaller than the wavelength, and a value for a range is a mean over photon energy.", "The lowest plasmon is taken as the first energy at which ε₁ rises through zero with an ε₂ under 2, or under 5 if that zero is sharp. The strongest peak of energy loss can lie far higher. Over 8 eV ε₁ often grazes zero, so the plasmon can be many eV wide, and another zero could have counted. Its energy hasn't been tested against measurement."], "structure": {"cell": {"a": 4.499, "b": 3.624, "c": 5.841, "beta": 109.33}, "sites": [["In", "2e", 0.211, 0.25, 0.3082], ["Ga", "2e", 0.3295, 0.25, 0.8323]], "relaxed_in": "r²SCAN", "starting_structure": "a calculated one from the Alexandria database"}, "values": {"unscreened_plasma_energy_of_free_electrons_eV": 9.18, "least_unscreened_plasma_energy_over_polarisations_eV": 8.34, "polarisation_of_plasmon_and_onset": "in the direction in which the crystal conducts best", "lowest_plasmon_eV": 12.13, "interband_onset_eV": null, "reflectance_percent": {"450 nm": 85, "550 nm": 84, "633 nm": 84, "650 nm": 84}, "permittivity_at_633_nm": {"ε1": -39, "ε2": 27}, "interband_ε2": {"0.5 eV": 69, "0.75 eV": 62, "1 eV": 51, "1.25 eV": 53, "1.5 eV": 54, "2 eV": 25, "3 eV": 8.5, "5 eV": 1.3}, "plasmonic_quality_−ε1/ε2_at_633_nm": 1.4, "colour_CIELAB": {"L*": 93, "a*": 1, "b*": -1, "C*": 1}, "sunlight_absorbed_by_an_opaque_piece_percent": 15, "daylight_through_a_10_nm_film_percent": 11, "width_of_hyperbolic_range_eV": 0.0, "absorption_of_a_small_sphere_in_water_um2_per_um3": {"400 to 700 nm": 4.8, "700 to 1350 nm": 1.5}, "mean_interband_ε2_from_800_to_2500_nm": 58}, "ground_state": {"method": "r²SCAN", "program": "dft", "energy_above_hull_meV_per_atom": 58, "magnetic_order": "none"}, "notes_on_the_results": {"notes": ["The free electrons' plasma energy is 9.18 eV (10.4 along b, 8.6 at 5° from c and 8.3 nearly perpendicular to the bc plane). The plasmon is given for light polarised in the direction in which the crystal conducts best. With the transitions between bands, the lowest plasmon lies at 12.13 eV, where that polarisation's ε₁ rises through zero and ε₂, with the free electrons' part, is 0.13.", "For light polarised in the direction in which the crystal conducts best, the ε₂ of the transitions between bands is already over 1 at 0.3 eV, the lowest energy that is looked at, so no onset is given. A clear window, in which it stays under 1 just above the plasmon, is looked for only where the plasmon lies under 5 eV.", "At 633 nm, depending on the polarisation, the reflectance runs from 83 to 85%, a contrast of 3 points by the unrounded values.", "The absorption of a small sphere of it in water has no strong, clear peak between 0.5 and 5 eV, but rises to 54 μm² per μm³ by 5 eV. The sphere's plasmon needs ε₁ near −3.5 and a small ε₂."]}, "run_times": {"this_property": ["r²SCAN single point with independent-particle optics (4 atoms, 640 k-points, 320-point k-mesh for the optics, 54 bands, k·p interpolation between the k-points): 58 s on 4 vCPUs (AMD EPYC)."]}}